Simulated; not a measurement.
{"formula": "Y2MgAu4Zn3", "space_group": "P-4m2", "property": "Bader charges", "method": {"name": "r²SCAN, with Bader's analysis of the density", "program": "our DFT code", "known_error": "In our tests on over 100 crystals, our DFT code's and VASP's mean charges of an element differed by 0.01 e in the median, and by about 0.3 e at most, in perchlorates, where our DFT code's match a calculation with all the electrons."}, "notes": ["Sites are numbered by element in the order of the structure's list, and are given only where an element's atoms differ by 0.05 e or more.", "A Bader charge is not an oxidation state: in a salt it's usually smaller, and in an alloy it also counts how the atoms share the space.", "Our own script averages the atoms' charges, and gives any maximum of the density on a bond between two like atoms of a non-metal or metalloid to those atoms.", "Electrons between the atoms, as in an electride, count as an atom's unless the density has a maximum there.", "The values leave out spin–orbit coupling."], "structure": {"cell": {"a": 4.127, "c": 11.576}, "sites": [["Y", "2g", 0, 0.5, 0.259], ["Mg", "1a", 0, 0, 0], ["Au", "1c", 0.5, 0.5, 0.5], ["Au", "1d", 0, 0, 0.5], ["Au", "2g", 0, 0.5, 0.8505], ["Zn", "1b", 0.5, 0.5, 0], ["Zn", "2g", 0, 0.5, 0.6344]], "relaxed_in": "r²SCAN", "starting_structure": "a calculated one from the Alexandria database"}, "values": {"mean_charges_e": {"Y": 1.82, "Mg": 1.55, "Au": -1.34, "Zn": 0.06}, "charges_of_unlike_sites_e": {"Au1": -0.8, "Au2": -0.79, "Au3": -1.89, "Zn1": -0.01, "Zn2": 0.1}, "mean_basin_volumes_Å3": {"Y": 16.7, "Mg": 6.3, "Au": 27.4, "Zn": 15.9}}, "ground_state": {"method": "r²SCAN", "program": "our DFT code", "energy_above_hull_meV_per_atom": 77, "magnetic_order": "none"}, "run_times": {"this_property": ["Our DFT code, r²SCAN single point with Bader charges (10 atoms, 432 k-points): 91 s on 4 vCPUs (Intel Xeon)."]}}